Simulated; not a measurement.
{"title": "Dissociative adsorption, on bare monoclinic ZrO₂(-111): MoO₂Cl₂ dissociates at its bond to Cl", "sort": "dissociative adsorption", "process": "Steps of this sort occur in chemical vapour and atomic layer deposition. These molecules and this surface are one of many combinations that were calculated for comparison, and need not be a working process.", "equation": "MoO₂Cl₂ → MoO₂Cl* + Cl*", "notation": "A star marks what is bound to the surface.", "surface": "bare monoclinic ZrO₂(-111)", "molecules": ["MoO₂Cl₂, dichlorodioxomolybdenum"], "series": [{"series": "on several surfaces: MoO₂Cl₂ dissociates at its bond to Cl", "what_changes": "the surface", "here": "bare monoclinic ZrO₂(-111)"}, {"series": "on bare monoclinic ZrO₂(-111): MoO₂Cl₂ loses one Cl after another, the first as it arrives from the gas", "what_changes": "the number of ligands already lost", "here": 0}], "method": {"slab": "The slab was cut from the bulk crystal, with 3 trilayers, of which the lowest is held. Its back is bare and relaxed. The cell has r²SCAN+rVV10's own lattice constants. For this record DFT relaxed all but the 36 held atoms of the slab's 108 (Zr₃₆O₇₂), in a periodic cell of 11.97 by 12.18 Å at 114° (1.33 nm²) that is 27.5 Å high.", "dft": "Plane-wave PAW DFT in our DFT code, with a cutoff of 540 eV (around which the plane waves fade out), the Γ point alone, Gaussian smearing of 0.01 eV and a dipole correction. Each gas is one molecule in a box, at the same cutoff. Structures were converged on r²SCAN+rVV10's own forces, to 0.03 eV/Å unless a doubt says otherwise, by our optimiser, in which a learned potential only chooses the next point. Each energy is then a single point with a search for lower electronic states, magnetic ones included. The values in HSE06-D3(BJ), rev-vdW-DF2, RPBE and ωB97M-V are such single points on r²SCAN+rVV10's structures, and not those methods' own minima or saddles. RPBE has no dispersion term, so can put a state that dispersion binds, as it does a large adsorbed molecule, far too high.", "search": "Paths were searched with the potential PET-MAD (PET-MAD-S 1.6, learned from r²SCAN without spin), with D3(BJ) added. From 16 choices of reacting atoms it relaxed 224 poses with the bonds half made, tried to climb from 33 of them to saddles, and drove the bonds from 20 other starts, and found 18 paths, repeats included. The choices were of these sorts: with the molecule's Mo brought to an O atom bonded to two Zr, and its Cl to a Zr atom bonded to six O, across the bond between those; with the molecule's Mo brought to an O atom bonded to two Zr, and its Cl to a Zr atom bonded to six O; with the molecule's Mo brought to an O atom bonded to three Zr, and its Cl to a Zr atom bonded to six O, across the bond between those; with the molecule's Mo brought to an O atom bonded to three Zr, and its Cl to a Zr atom bonded to six O; with the molecule's Mo brought to an O atom bonded to four Zr, and its Cl to a Zr atom bonded to six O; with the molecule's Mo brought to an O atom bonded to four Zr, and its Cl to a Zr atom bonded to six O, across the bond between those. A second learned potential made 192 further searches for saddles and relaxed 200 poses of the adsorbed gas. The path that is given began as the second potential's proposal. One of the lowest paths was then tried in DFT. A lower path, or another reaction altogether, may exist. Any barrier between the gas and the path's start wasn't searched for in DFT.", "zero_point_terms": "They are harmonic, from the vibrations of 16 atoms at and around the reacting bonds, with all the others held. Each is for r²SCAN+rVV10's own states, and needn't suit a method whose value is between others."}, "known_errors": ["This sort of step missed our check against measurements. Against 2 measured activation energies of water's and methanol's sticking on Si(001), with zero-point terms added, r²SCAN+rVV10 was off by 0.45 eV on average (123% of their mean size), and too low in each. On the same structures the error was 0.27 eV (74%) in HSE06-D3(BJ), 0.33 eV (92%) in rev-vdW-DF2, 0.15 eV (40%) in RPBE. An apparent activation energy of sticking is only a rough measure of the saddle's energy from the gas. No precursor was checked.", "In 97 random steps of this kind, searched with one potential, a second search with twice the tries found a path more than 0.1 eV lower, or one with no barrier, in 16, where barriers averaged 0.9 eV. Three slower ones hadn't ended, and neither search can find a mechanism that wasn't among its routes.", "On our structures, mostly of non-metals, VASP's single points repeated 133 of r²SCAN+rVV10's barriers to 0.008 eV on average (1% of their mean size), and 159 reaction energies to 0.012 eV (1%). A finer k-mesh moved such values by under 0.01 eV on average (under 1%), and by 0.17 eV at most.", "Energies are electronic ones, extrapolated to no smearing, with no zero-point, thermal or entropy terms and no spin–orbit coupling. They hold for this slab and coverage, and the slab's size wasn't varied for this case."], "reacting_bonds": {"site_and_mechanism": "with the molecule's Mo brought to an O atom bonded to three Zr, and its Cl to a Zr atom bonded to six O", "bonds_to_form": ["Mo109–O86", "Cl112–Zr97"], "bonds_to_break": ["Mo109–Cl112"]}, "outcome": "No barrier was found along this path. DFT followed it downhill to the reacted state. It starts 0.44 eV below the reactants apart, with the gas's nearest atom 3.6 Å from one of the surface's. The gas can also stay whole, as the adsorbed complex, and the barrier from that is unknown.", "values": [{"quantity": "barrier from the path's start to its end", "definition": "No saddle was found, in r²SCAN+rVV10. The other methods didn't test that.", "eV": {"r²SCAN+rVV10": 0.0}}, {"quantity": "adsorption energy", "definition": "The energy of the adsorbed complex less that of the reactants apart. It's negative where the gas binds, before it reacts. Only places near the reacting sites were searched.", "eV": {"r²SCAN+rVV10": -2.96, "HSE06-D3(BJ)": -3.11, "rev-vdW-DF2": -2.47, "RPBE": -0.73, "ωB97M-V": -3.05}, "agreement": "The slab's 4 methods with dispersion agree on the sign, and span 0.64 eV, or 22% of r²SCAN+rVV10's value. RPBE, without dispersion, has the same sign as r²SCAN+rVV10.", "zero_point_term_to_add_eV": {"r²SCAN+rVV10": 0.05}}, {"quantity": "reaction energy", "definition": "The energy of the path's end less that of the reactants apart. It's negative where the step releases energy. The product is the minimum in which this path ends, and may not be the lowest.", "eV": {"r²SCAN+rVV10": -3.01, "HSE06-D3(BJ)": -3.09, "rev-vdW-DF2": -2.5, "RPBE": -0.87, "ωB97M-V": -2.98}, "agreement": "The slab's 4 methods with dispersion agree on the sign, and span 0.59 eV, or 20% of r²SCAN+rVV10's value. RPBE, without dispersion, has the same sign as r²SCAN+rVV10.", "zero_point_term_to_add_eV": {"r²SCAN+rVV10": 0.05}}, {"quantity": "reaction energy to the lowest product found", "definition": "The same equation's energy, to the lowest product of a separate search over sites and conformers, which a learned potential proposed and DFT relaxed. No path to that product was calculated. This case's series take this value. Its route or site, before it relaxed: with the molecule's Mo brought to an O atom bonded to three Zr, and its Cl to a Zr atom bonded to six O. In it O86 is bonded to Zr83, Zr93, Mo109 and Zr88; Zr97 is bonded to O73, O76, O94, O100, O103, O107 and Cl112; Mo109 is bonded to O111, O110, O107, O86 and Cl113; Cl112 is bonded to Zr90 and Zr97.", "eV": {"r²SCAN+rVV10": -3.2, "HSE06-D3(BJ)": -3.23, "rev-vdW-DF2": -2.67, "RPBE": -0.89, "ωB97M-V": -3.21}, "agreement": "The slab's 4 methods with dispersion agree on the sign, and span 0.56 eV, or 18% of r²SCAN+rVV10's value. RPBE, without dispersion, has the same sign as r²SCAN+rVV10."}], "states": {"about": "All of these are r²SCAN+rVV10's, unless a key names another method. An atom's number is its place in the cell, and a bonded neighbour is any atom within about 1.3 times the sum of the covalent radii, which at a saddle can be a mere contact. Energies count from the surface before the step, with any arriving gas far away. A slab's gap and edges are those of the whole thin slab at its k-points, surface states and underside included, so they aren't the material's own. Where a molecule has no bound empty level, its LUMO is a state of its box. The dipole is the whole cell's, and is positive where its positive end is on top.", "in_order": [{"state": "the surface before the step", "is": "a minimum", "bonded_neighbours_Å": {"O86": "Zr83 2.09, Zr93 2.11, Zr88 2.16", "Zr97": "O107 1.98, O73 2.00, O94 2.13, O76 2.26, O103 2.27, O100 2.28"}, "bader_charges_e": {"O86": -1.34, "Zr97": 2.65}, "gap_eV": {"r²SCAN+rVV10": 4.17, "HSE06-D3(BJ)": 5.26}, "band_edges_from_the_vacuum_eV": {"r²SCAN+rVV10": {"highest_filled": -6.88, "lowest_empty": -2.71}, "HSE06-D3(BJ)": {"highest_filled": -7.57, "lowest_empty": -2.31}}, "dipole_e_Å": 0.0}, {"state": "the arriving gas", "is": "a molecule of MoO₂Cl₂", "lengths_Å": {"Mo109–Cl112": 2.25}, "bonded_neighbours_Å": {"Mo109": "O110 1.68, O111 1.68, Cl113 2.25, Cl112 2.25", "Cl112": "Mo109 2.25"}, "bader_charges_e": {"Mo109": 2.46, "Cl112": -0.48}, "homo_lumo_gap_eV": {"r²SCAN+rVV10": 4.18, "HSE06-D3(BJ)": 5.28}}, {"state": "the adsorbed complex", "is": "a minimum off the path, the lowest that was found with the gas whole, which may lie at another site", "energy_eV": -2.96, "lengths_Å": {"Mo109–Cl112": 2.54, "Mo109–O106": 1.86, "O110–Zr88": 2.15}, "bonded_neighbours_Å": {"Zr88": "O77 2.12, O79 2.13, O86 2.14, O110 2.15, O101 2.16, O96 2.18, O67 2.21", "O106": "Mo109 1.86, Zr82 2.23, Zr99 2.42", "Mo109": "O111 1.67, O110 1.77, O106 1.86, O96 2.41, Cl113 2.48, Cl112 2.54", "O110": "Mo109 1.77, Zr88 2.15", "Cl112": "Mo109 2.54, Zr99 2.60"}, "bader_charges_e": {"Zr88": 2.67, "O106": -1.15, "Mo109": 2.62, "O110": -1.0, "Cl112": -0.61, "sum over the atoms from the gas": -0.33}, "gap_eV": {"r²SCAN+rVV10": 3.0, "HSE06-D3(BJ)": 4.05}, "dipole_e_Å": -0.59, "other_bonds_since_the_reactants": "Zr88–O110, Zr93–Cl113, O96–Mo109, Zr99–Cl112 and O106–Mo109 formed, and Zr99–O106 lengthened by over a fifth"}, {"state": "the path's start", "is": "no minimum, but the point from which DFT's free relaxation began, as the potential's search placed it", "energy_eV": -0.44, "lengths_Å": {"Mo109–O86": 4.38, "Cl112–Zr97": 5.17, "Mo109–Cl112": 2.24}}, {"state": "the path's end", "is": "a minimum", "energy_eV": -3.01, "lengths_Å": {"Mo109–O86": 2.31, "Cl112–Zr97": 2.46, "Mo109–Cl112": 3.57}, "bonded_neighbours_Å": {"O86": "Zr83 2.13, Zr93 2.17, Zr88 2.24, Mo109 2.31", "Zr97": "O94 2.11, O73 2.14, O76 2.15, O103 2.16, O100 2.24, O107 2.54, Cl112 2.46", "Mo109": "O111 1.73, O110 1.76, O107 1.81, O86 2.31, Cl113 2.24", "Cl112": "Zr97 2.46"}, "bader_charges_e": {"O86": -1.32, "Zr97": 2.65, "Mo109": 2.64, "Cl112": -0.68, "sum over the atoms from the gas": -0.41}, "gap_eV": {"r²SCAN+rVV10": 2.36, "HSE06-D3(BJ)": 3.28}, "dipole_e_Å": -0.44, "other_bonds_since_the_reactants": "Zr88–O110, Zr93–O111 and O107–Mo109 formed, and Zr97–O107 parted"}]}, "structures": {"about": "Positions in Å of the reacting groups and the atoms that hold them, with the vacuum along +z. The slab is periodic in its plane, so two bonded atoms may be printed a cell apart. The minima and saddles are r²SCAN+rVV10's.", "the path's start": "O73 0.41 10.19 12.32; O76 -2.40 11.05 12.66; Zr83 2.10 9.24 13.39; O86 0.89 7.57 13.69; Zr88 2.04 5.77 13.39; Zr93 -1.14 6.99 13.68; O94 0.78 12.64 13.89; Zr97 -0.52 10.95 13.92; O100 -1.75 9.07 14.29; O103 -1.67 12.86 14.37; O107 1.00 10.06 14.83; Mo109 1.01 7.40 18.07; O110 2.32 6.95 17.13; O111 -0.37 7.09 17.16; Cl112 1.13 9.57 18.61; Cl113 0.97 6.18 19.96", "the path's end": "O73 0.46 10.15 12.41; O76 -2.38 11.08 12.69; Zr83 2.25 9.19 13.14; O86 0.85 7.65 13.59; Zr88 2.05 5.77 13.49; Zr93 -1.22 6.99 13.70; O94 0.81 12.52 13.94; Zr97 -0.67 11.02 14.00; O100 -1.72 9.04 14.07; O103 -1.68 12.92 14.27; O107 1.22 9.68 15.03; Mo109 1.03 8.08 15.86; O110 2.25 6.86 15.51; O111 -0.53 7.33 15.84; Cl112 -1.16 10.85 16.41; Cl113 1.45 8.57 18.01"}, "run_times": ["search for the step's paths with the learned potential PET-MAD and D3(BJ) (113 atoms): 5,696 s on 16 vCPUs (AMD EPYC).", "first guesses at the step's saddles with the learned potential PET-MAD and D3(BJ) (113 atoms): 319 s on 16 vCPUs (Intel Xeon).", "searches for saddles and their ends with a learned potential, and not DFT, 3 runs (113 atoms): 34 to 191 s each on one shared H100.", "turning groups about their bonds, with no energies: 2 s on 4 vCPUs (AMD EPYC).", "relaxations with a learned potential, and not DFT, 2 runs (113 atoms): 33 to 55 s each on one shared H100.", "checks of the proposed structures with the learned potential PET-MAD and D3(BJ), 2 runs (113 atoms): 39 to 700 s each on 8 vCPUs (AMD EPYC).", "r²SCAN+rVV10 relaxation in our DFT code, with the learned potential PET-MAD choosing the steps, 9 runs (108 to 113 atoms): 42 to 184 s each on 16 vCPUs (AMD EPYC, Intel Xeon).", "r²SCAN+rVV10 single point in our DFT code, with a search for lower electronic states, 11 runs (108 to 113 atoms): 77 to 358 s each on 16 vCPUs (AMD EPYC, Intel Xeon).", "r²SCAN+rVV10 relaxation of a molecule in our DFT code, with the learned potential PET-MAD choosing the steps (5 atoms): 17 s on 8 vCPUs (AMD EPYC).", "r²SCAN+rVV10 single point of a molecule in our DFT code, with a search for lower electronic states (5 atoms): 25 s on 8 vCPUs (AMD EPYC).", "r²SCAN+rVV10 search for saddles and their ends in our DFT code, with the learned potential PET-MAD choosing the steps (113 atoms): 380 s on 16 vCPUs (AMD EPYC).", "search for the lowest product with the learned potential PET-MAD and D3(BJ) (113 atoms): 602 s on 16 vCPUs (AMD EPYC).", "rev-vdW-DF2 single point in our DFT code, with a search for lower electronic states, 2 runs (108 to 113 atoms): 53 to 68 s each on 16 vCPUs (AMD EPYC).", "RPBE single point in our DFT code, with a search for lower electronic states, 2 runs (108 to 113 atoms): 44 to 49 s each on 16 vCPUs (AMD EPYC).", "HSE06-D3(BJ) single point in our DFT code, with a search for lower electronic states, 2 runs (108 to 113 atoms): 18 to 20 s each on one H200.", "ωB97M-V single point in our DFT code, with a search for lower electronic states, 2 runs (108 to 113 atoms): 39 to 56 s each on one H200.", "rev-vdW-DF2 single point of a molecule in our DFT code, with a search for lower electronic states (5 atoms): 18 s on 8 vCPUs (AMD EPYC).", "RPBE single point of a molecule in our DFT code, with a search for lower electronic states (5 atoms): 9 s on 8 vCPUs (AMD EPYC).", "HSE06-D3(BJ) single point of a molecule in our DFT code, with a search for lower electronic states (5 atoms): 19 s on 8 vCPUs (AMD EPYC).", "ωB97M-V single point of a molecule in our DFT code, with a search for lower electronic states (5 atoms): 39 s on 8 vCPUs (AMD EPYC).", "rev-vdW-DF2 single points on 2 structures in our DFT code, with a search for lower electronic states (113 atoms): 115 s on 16 vCPUs (AMD EPYC).", "RPBE single points on 2 structures in our DFT code, with a search for lower electronic states (113 atoms): 89 s on 16 vCPUs (AMD EPYC).", "HSE06-D3(BJ) single points on 2 structures in our DFT code, with a search for lower electronic states (113 atoms): 32 s on one H200.", "ωB97M-V single points on 2 structures in our DFT code, with a search for lower electronic states (113 atoms): 84 s on one H200.", "r²SCAN+rVV10 force constants by finite differences in our DFT code, 3 runs (108 to 113 atoms): 690 to 935 s each on 16 vCPUs (AMD EPYC).", "r²SCAN+rVV10 force constants by finite differences in our DFT code (5 atoms): 70 s on 8 vCPUs (AMD EPYC)."]}